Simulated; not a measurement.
{"formula": "MoFeNiRh", "space_group": "I-4m2", "property": "Bader charges", "method": {"name": "r²SCAN, with Bader's analysis of the density", "program": "our DFT code", "known_error": "In our tests on over 100 crystals, our DFT code's and VASP's mean charges of an element differed by 0.01 e in the median, and by about 0.3 e at most, in perchlorates, where our DFT code's match a calculation with all the electrons."}, "notes": ["A Bader charge is not an oxidation state: in a salt it's usually smaller, and in an alloy it also counts how the atoms share the space.", "Our own script averages the atoms' charges, and gives any maximum of the density on a bond between two like atoms of a non-metal or metalloid to those atoms.", "Electrons between the atoms, as in an electride, count as an atom's unless the density has a maximum there.", "The remaining notes are on the crystal's structure and ground state.", "r²SCAN puts the magnetic metals Cr, Fe and Co too low in energy beside many of their compounds, so one that has been made can seem unstable, most of all where that element is among its competing phases.", "r²SCAN can give a metal moments that are too large, or that the real one lacks, and can choose the wrong order."], "structure": {"cell": {"a": 3.703, "c": 7.517}, "sites": [["Mo", "2a", 0, 0, 0], ["Fe", "2b", 0, 0, 0.5], ["Ni", "2c", 0, 0.5, 0.25], ["Rh", "2d", 0, 0.5, 0.75]], "relaxed_in": "r²SCAN", "starting_structure": "a calculated one from the Alexandria database"}, "values": {"mean_charges_e": {"Mo": 0.7, "Fe": 0.32, "Ni": -0.28, "Rh": -0.75}, "mean_basin_volumes_Å3": {"Mo": 13.5, "Fe": 10.7, "Ni": 11.6, "Rh": 15.7}}, "ground_state": {"method": "r²SCAN", "program": "our DFT code", "energy_above_hull_meV_per_atom": 89, "magnetic_order": "ferromagnetic"}, "run_times": {"this_property": ["Our DFT code, r²SCAN single point with Bader charges (4 atoms, 3,888 k-points, spin-polarised): 1.9 min on 4 vCPUs (AMD EPYC)."]}}